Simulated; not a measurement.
{"formula": "Mg2Cd3TeS4", "space_group": "I-4m2", "property": "piezoelectric response", "method": {"name": "r²SCAN+rVV10, from the Berry phases and stresses of strained cells, the Born charges and the vibrations at Γ, at 0 K, with the response to a field in r²SCAN", "program": "dft", "known_error": "In our tests of r²SCAN on three crystals like wurtzite, d₃₃ was 2 to 20% from the measured one, and a soft crystal's coefficients, or those whose electrons' and atoms' parts largely cancel, can be much further off."}, "notes": ["The coefficients are the independent ones of one domain, in Voigt's notation, with x along a and y in the plane of a and b. e is for a held strain, and d for a free crystal.", "The values leave out spin–orbit coupling.", "The remaining notes are on the crystal's structure and ground state.", "The gap in r²SCAN+rVV10 is typically 20 to 30% too narrow, by our tests."], "structure": {"cell": {"a": 4.211, "c": 28.906}, "sites": [["Mg", "4e", 0, 0, 0.4066], ["Cd", "2a", 0, 0, 0], ["Cd", "4e", 0, 0, 0.1875], ["Te", "2c", 0, 0.5, 0.25], ["S", "4f", 0, 0.5, 0.0495], ["S", "4f", 0, 0.5, 0.6375]], "relaxed_in": "r²SCAN+rVV10", "starting_structure": "a calculated one, made by putting other elements into a structure from the Materials Project or the Crystallography Open Database and relaxing it with the learned potential PET-OMat"}, "values": {"largest_longitudinal_e_C_per_m2": 0.29, "largest_longitudinal_d_pC_per_N": 6.2, "largest_shear_d_pC_per_N": 13.3, "size_of_hydrostatic_d_pC_per_N": 0.0, "largest_longitudinal_g_mV_m_per_N": 81.8, "largest_thickness_coupling_k2_percent": 1.3, "largest_shear_thickness_coupling_k2_percent": 4.2, "largest_clamped_film_e31f_C_per_m2": 0.34, "largest_harvesting_figure_GPa": 1.6, "e_C_per_m2": {"e15": -0.21, "e31": -0.34}, "d_pC_per_N": {"d15": -9.5, "d31": -6.7}, "elastic_constants_GPa": {"C11": 88.1, "C12": 37.6, "C13": 50.6, "C33": 61.3, "C44": 22.2, "C66": 11.8}}, "ground_state": {"method": "r²SCAN+rVV10", "program": "dft", "energy_above_hull_meV_per_atom": 51, "magnetic_order": "none"}, "notes_on_the_results": {"notes": ["The longitudinal e is largest in size along (x, y, z) = (0.82, 0.00, 0.58), at −0.29 C/m². Of that, +0.62 comes from the electrons with the atoms held, and −0.91 from the atoms' shifts.", "A plate's most nearly longitudinal thickness vibration has a coupling k² of up to 1.3%, with the plate's normal along (x, y, z) = (0.79, 0.00, 0.61). Along it, the static permittivity with the cell held is 8.3, and the stiffness against stretching is 88 GPa. A shear thickness vibration's k² is up to 4.2%, with the normal along (x, y, z) = (0.49, 0.49, 0.72). Its motion is along (x, y, z) = (0.71, −0.71, 0.00), with an e of 0.27 C/m² in size and a stiffness at zero field of 23.7 GPa. The static permittivity along that normal is 8.2.", "In a film that its substrate holds in the plane, the transverse coefficient e₃₁,f, which is the charge on its faces for a stretch in the plane, is up to 0.34 C/m² in size, with the film's normal along c. With that normal, e₃₁,f is −0.34 C/m² for a stretch along (x, y, z) = (1.00, 0.00, 0.00), against +0.34 for one across that. Of the −0.34, +0.51 comes from the electrons with the atoms held, and −0.85 from the atoms' shifts. The harvesting figure e₃₁,f²/ε is up to 1.6 GPa, with the normal along c, where the film's relative permittivity is 8.2.", "In size, the largest longitudinal d is 6.2 pC/N, along (x, y, z) = (0.82, 0.00, 0.58). The largest voltage coefficient g of a plate with electrodes on its faces, which is d over the free crystal's permittivity, both along its normal, is 81.8 mV m/N, along (x, y, z) = (0.82, 0.00, 0.58). The largest shear coefficient of any cut is 13.3 pC/N in size, with the field along c, and the shear in the plane normal to the field. The crystal isn't polar, so an equal pressure on all sides gives no polarisation."]}, "run_times": {"this_property": ["r²SCAN+rVV10 finite-difference Γ-point phonons with their ground state (10 atoms, 128 k-points): 91 s on 16 vCPUs (AMD EPYC).", "r²SCAN DFPT permittivity and Born charges with their ground state (10 atoms, 128 k-points, further k-points of its own for the field's response): 3.4 min on 4 vCPUs (Intel Xeon Platinum 8488C).", "r²SCAN+rVV10 single point with Berry-phase polarisation, 5 runs (10 atoms, 8×8×8 k-mesh): 42 to 90 s each on 16 vCPUs (AMD EPYC), summing to 5.3 min.", "Together these used 2.0 vCPU-hours."]}}